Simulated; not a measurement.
{"formula": "ZrPd2", "space_group": "I4/mmm", "property": "surface energy and work function", "of": {"face": "(1 0 1)", "termination": "Pd, with Zr at 1.08 Å beneath it as cut"}, "method": {"name": "r²SCAN on a slab", "program": "dft", "known_error": "In our r²SCAN tests, work functions were 0.2 eV too low on average and up to 0.7 (37 faces of 16 crystals), and five elements' mean surface energies within 21% of measurement; compounds' are untested."}, "notes": ["The surface stress is rough: in our test on one face of a metal, it went from 0.8 to 1.9 N/m with the mesh and the thickness.", "The slab is bare and stoichiometric. A learned potential (PET-OMat) chose its cut and starting positions, from which r²SCAN relaxed it. A reconstruction may have been missed, and no other thickness was tried."], "values": {"surface_energy_J_per_m2": 1.92, "work_function_eV": 4.4, "tensile_surface_stress_averaged_over_directions_N_per_m": 1.7, "outer_atoms_move_out_from_slab_middle_A": {"Pd": -0.14}}, "structure": {"cell": {"a": 3.443, "c": 8.688}, "sites": [["Zr", "2a", 0, 0, 0], ["Pd", "4e", 0, 0, 0.3376]], "relaxed_in": "r²SCAN", "starting_structure": "a calculated one from the Materials Project", "slab": {"atoms": 15, "thickness_A": 16.0, "surface_cell": {"a": 3.44, "b": 4.98, "gamma": 110.2}}}, "ground_state": {"method": "r²SCAN", "program": "dft", "energy_above_hull_meV_per_atom": 12, "magnetic_order": "none"}, "notes_on_the_results": {"notes": ["The cut breaks 24.9 Zr–Pd (2.81 Å), 18.6 Pd–Pd (2.82 to 2.87 Å) and 6.2 Zr–Zr (3.44 Å) bonds per nm², for the two new faces together."]}, "run_times": {"this_property": ["The learned potential PET-OMat, first guess at the structure, which DFT may not use (3 atoms): 11 s on 4 vCPUs (AMD EPYC).", "The learned potential PET-OMat, screening and relaxations of candidate slabs, 3 runs (at most 112 atoms): from 16 s (1 face) to 61 s (12 faces) on 16 vCPUs, summing to 1.7 min.", "r²SCAN relaxation in a fixed cell, 3 runs (cell with vacuum, 4 steps): from 13 s (18 atoms, 64 k-points) to 23 s (15 atoms, 121 k-points) on 16 vCPUs (AMD EPYC), summing to 49 s.", "r²SCAN single point, 2 runs (cell with vacuum): 25 s (18 atoms, 144 k-points) and 25 s (15 atoms, 256 k-points) on 16 vCPUs (AMD EPYC).", "r²SCAN single point, 4 runs: from 30 s (3 atoms, 3,840 k-points) to 44 s (3 atoms, 5,376 k-points) on 4 vCPUs (AMD EPYC), summing to 2.4 min.", "Together these used 64 vCPU-minutes.", "These runs were for 3 cuts of its faces together."]}}